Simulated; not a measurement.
{"formula": "CsKMoSe4", "space_group": "P2_1/m", "property": "relaxed structure and formation energy", "method": {"name": "r²SCAN+rVV10", "program": "dft"}, "notes": ["A learned potential took the relaxation's first steps, and DFT finished it. No distortion of lower symmetry was looked for, except any that an order of spins or orbitals brings, so the crystal may be unstable against one.", "The hull is built from a list of measured and predicted phases of these elements, in the same method. Most of those were relaxed by a learned potential and then loosely by DFT, which in a few left the potential's cell as it was.", "In our tests the cohesive energies of 22 transition metals missed by 0.4 eV per atom on average, and a compound carries its elements' errors in proportion.", "A label such as Se1 counts that element's sites, in the structure's order.", "The formation energy is relative to bcc Cs, bcc K, bcc Mo and trigonal Se.", "Our list of phases has no other structure of this formula, so none was compared.", "The gap in r²SCAN+rVV10 is typically 20 to 30% too narrow, by our tests."], "values": {"formation_energy_eV_per_atom": -0.996, "energy_above_hull_meV_per_atom": 2, "cohesive_energy_eV_per_atom": 3.64, "band_gap_eV": 1.31, "gap_is_direct": false, "least_direct_gap_eV": 1.38, "density_g_per_cm3": 4.17, "volume_Å3_per_atom": 33.17, "magnetic_order": "none", "dimensions_of_bonding": 3, "is_polar": false, "nearest_neighbours_Å": {"Mo–Se": 2.31, "K–Se": 3.3, "Cs–Se": 3.63}, "neighbours": {"Cs": "10 Se at 3.63 to 4.04 Å", "K": "9 Se at 3.30 to 3.77 Å and 1 Mo at 3.74 Å", "Mo": "4 Se (3 at 2.31 and 1 at 2.33 Å) [MoSe₄ tetrahedron]", "Se1": "1 Mo at 2.33 Å, 4 K (1 at 3.30, 1 at 3.42 and 2 at 3.69 Å) and 1 Cs at 3.63 Å", "Se2": "1 Mo at 2.31 Å, 1 K at 3.32 Å and 3 Cs (2 at 3.67 and 1 at 3.74 Å)", "Se3": "1 Mo at 2.31 Å, 2 K at 3.43 and 3.77 Å and 3 Cs (1 at 3.72, 1 at 3.78 and 1 at 4.04 Å)"}, "lowest_mixture_of_other_formulas": [{"formula": "Cs2MoSe4", "space_group": "Pnma", "share_of_atoms": 0.5, "formation_energy_eV_per_atom": -1.039, "structure_is_from": "the Materials Project"}, {"formula": "K2Se2", "space_group": "P-62m", "share_of_atoms": 0.286, "formation_energy_eV_per_atom": -1.11, "structure_is_from": "the Materials Project"}, {"formula": "MoSe2", "space_group": "R3m", "share_of_atoms": 0.214, "formation_energy_eV_per_atom": -0.754, "structure_is_from": "the Materials Project"}], "energy_above_that_mixture_meV_per_atom": 2}, "structure": {"cell": {"a": 6.678, "b": 7.214, "c": 10.099, "beta": 107.34}, "sites": [["Cs", "2e", 0.2542, 0.25, 0.392], ["K", "2e", 0.6903, 0.25, 0.9859], ["Mo", "2e", 0.1221, 0.25, 0.7828], ["Se", "2e", 0.1978, 0.25, 0.0234], ["Se", "2e", 0.7643, 0.25, 0.675], ["Se", "4f", 0.271, 0.5078, 0.7147]], "relaxed_in": "r²SCAN+rVV10", "before_relaxation": {"source": "a calculated one from the Alexandria database", "space_group": "P2_1/m", "cell": {"a": 6.939, "b": 7.371, "c": 10.471, "beta": 108.05}, "sites": [["Cs", "2e", 0.2384, 0.25, 0.3986], ["K", "2e", 0.6897, 0.25, 0.9812], ["Mo", "2e", 0.1203, 0.25, 0.7881], ["Se", "2e", 0.1935, 0.25, 0.022], ["Se", "2e", 0.7709, 0.25, 0.6793], ["Se", "4f", 0.2671, 0.5047, 0.7238]]}}, "notes_on_the_results": {"notes": ["No moments survive from a start with parallel spins.", "The band gap is indirect, from the zone-boundary point k = (0.5, 0, −0.5) to a point near k = (0.13, 0, 0.11). The least direct gap lies at a point near k = (0.41, 0, −0.04). Here k is in the reciprocal axes of the conventional cell."], "on_the_method": {"known_error": "On compounds with a large volume per atom in our tests, it missed measured formation enthalpies by 0.06 eV per atom and volumes by 1.7% on average. Its competing phases and elements may have used any of our builds. Put on one zero, their energies agreed within 0.13 meV per atom in nine of ten, but about one magnetic run in fifty ended in another state."}}, "run_times": {"relaxation_and_ground_state": ["The learned potential PET-MAD, first guess at the structure, which DFT may not use (14 atoms): 13 s on 4 vCPUs (Intel Xeon).", "r²SCAN+rVV10 single point (14 atoms, 24 k-points, spin-polarised): 36 s on 4 vCPUs (Intel Xeon).", "r²SCAN+rVV10 single point (14 atoms, 90 k-points): 12 s on 16 vCPUs (Intel Xeon).", "r²SCAN+rVV10 relaxation (14 atoms, 24 k-points, 7 steps): 22 s on 16 vCPUs (Intel Xeon).", "r²SCAN+rVV10 single point with band energies, 3 runs (14 atoms, 24 k-points): from 6 s (bands at 50 k-points) to 17 s (bands at 36 k-points) on 16 vCPUs, summing to 30 s.", "Together these used 20 vCPU-minutes."]}}